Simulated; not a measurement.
{"formula": "C16H8Br6IS12", "space_group": "P-1", "property": "electric field gradients and quadrupole couplings", "method": {"name": "r²SCAN+rVV10", "program": "dft", "known_error": "In our tests on 74 crystals, 83 quadrupole couplings of various elements lay typically 10% from the measured ones, and within 25% four times in five, though small ones can be far off."}, "notes": ["The gradients are for atoms at rest. Vzz is the tensor's principal value of largest size. A coupling is the size of eQVzz/h, for the isotope's tabulated quadrupole moment Q (Stone, IAEA, INDC(NDS)-0833, 2021). A site's number counts its element's sites in the structure's order.", "Spin–orbit coupling is left out, which can move the gradients at and beside I. In our tests it moved some heavy elements' by next to nothing, and Bi's in Bi₂Se₃ by over half.", "Our tests had no ²H. Where water or a CH₃, NH₃ or NH₄ group turns, a measured coupling is an average, and can be far smaller."], "caution": "Some of these results are doubtful; see the notes after them.", "values": {"sites": {"C1": {"Vzz_1e21_V_per_m2": 1.6, "asymmetry": 0.26}, "C2": {"Vzz_1e21_V_per_m2": 2.66, "asymmetry": 0.51}, "C3": {"Vzz_1e21_V_per_m2": 3.12, "asymmetry": 0.46}, "C4": {"Vzz_1e21_V_per_m2": 2.3, "asymmetry": 0.23}, "C5": {"Vzz_1e21_V_per_m2": 1.68, "asymmetry": 0.06}, "C6": {"Vzz_1e21_V_per_m2": 2.14, "asymmetry": 0.18}, "C7": {"Vzz_1e21_V_per_m2": 2.17, "asymmetry": 0.19}, "C8": {"Vzz_1e21_V_per_m2": 2.18, "asymmetry": 0.2}, "H1": {"Vzz_1e21_V_per_m2": 2.69, "asymmetry": 0.04, "isotope": "2H", "quadrupole_coupling_size_MHz": 0.186, "highest_NQR_line_MHz": 0.141}, "H2": {"Vzz_1e21_V_per_m2": 2.68, "asymmetry": 0.02, "isotope": "2H", "quadrupole_coupling_size_MHz": 0.185, "highest_NQR_line_MHz": 0.14}, "H3": {"Vzz_1e21_V_per_m2": 2.73, "asymmetry": 0.04, "isotope": "2H", "quadrupole_coupling_size_MHz": 0.188, "highest_NQR_line_MHz": 0.143}, "H4": {"Vzz_1e21_V_per_m2": 2.61, "asymmetry": 0.07, "isotope": "2H", "quadrupole_coupling_size_MHz": 0.181, "highest_NQR_line_MHz": 0.138}, "S1": {"Vzz_1e21_V_per_m2": -20.1, "asymmetry": 0.98, "isotope": "33S", "quadrupole_coupling_size_MHz": 33.7, "highest_NQR_line_MHz": 19.4}, "S2": {"Vzz_1e21_V_per_m2": -23.1, "asymmetry": 0.85, "isotope": "33S", "quadrupole_coupling_size_MHz": 38.7, "highest_NQR_line_MHz": 21.6}, "S3": {"Vzz_1e21_V_per_m2": -21.0, "asymmetry": 0.91, "isotope": "33S", "quadrupole_coupling_size_MHz": 35.3, "highest_NQR_line_MHz": 20.0}, "S4": {"Vzz_1e21_V_per_m2": -25.0, "asymmetry": 0.74, "isotope": "33S", "quadrupole_coupling_size_MHz": 42.0, "highest_NQR_line_MHz": 22.8}, "S5": {"Vzz_1e21_V_per_m2": -20.5, "asymmetry": 0.95, "isotope": "33S", "quadrupole_coupling_size_MHz": 34.5, "highest_NQR_line_MHz": 19.6}, "S6": {"Vzz_1e21_V_per_m2": -20.1, "asymmetry": 0.98, "isotope": "33S", "quadrupole_coupling_size_MHz": 33.7, "highest_NQR_line_MHz": 19.4}, "I": {"Vzz_1e21_V_per_m2": 159, "asymmetry": 0.04, "isotope": "127I", "quadrupole_coupling_size_MHz": 2645, "highest_NQR_line_MHz": 793}, "Br1": {"Vzz_1e21_V_per_m2": 84.2, "asymmetry": 0.07, "Vzz_axis": "towards a neighbouring C", "isotope": "79Br", "quadrupole_coupling_size_MHz": 629, "highest_NQR_line_MHz": 315}, "Br2": {"Vzz_1e21_V_per_m2": 45.7, "asymmetry": 0.14, "Vzz_axis": "towards a neighbouring I", "isotope": "79Br", "quadrupole_coupling_size_MHz": 341, "highest_NQR_line_MHz": 171}, "Br3": {"Vzz_1e21_V_per_m2": 86.1, "asymmetry": 0.06, "Vzz_axis": "towards a neighbouring C", "isotope": "79Br", "quadrupole_coupling_size_MHz": 643, "highest_NQR_line_MHz": 322}}}, "structure": {"cell": {"a": 6.639, "b": 7.326, "c": 15.675, "alpha": 95.15, "beta": 98.36, "gamma": 103.97}, "sites": [["C", "2i", 0.0862, 0.5558, 0.3045], ["C", "2i", 0.0927, 0.5071, 0.114], ["C", "2i", 0.116, 0.5962, 0.8642], ["C", "2i", 0.2705, 0.0969, 0.3343], ["C", "2i", 0.2752, 0.5479, 0.2823], ["C", "2i", 0.3609, 0.695, 0.4437], ["C", "2i", 0.457, 0.0907, 0.312], ["C", "2i", 0.4595, 0.7718, 0.5262], ["H", "2i", 0.1068, 0.45, 0.049], ["H", "2i", 0.1111, 0.6599, 0.1171], ["H", "2i", 0.1311, 0.7481, 0.8677], ["H", "2i", 0.247, 0.5723, 0.909], ["S", "2i", 0.0901, 0.6525, 0.411], ["S", "2i", 0.1629, 0.5101, 0.7586], ["S", "2i", 0.2682, 0.1822, 0.4413], ["S", "2i", 0.3181, 0.4633, 0.1813], ["S", "2i", 0.3217, 0.8324, 0.6063], ["S", "2i", 0.4976, 0.6384, 0.363], ["I", "1a", 0, 0, 0], ["Br", "2i", 0.0106, 0.013, 0.2613], ["Br", "2i", 0.3588, 0.2277, 0.9641], ["Br", "2i", 0.4936, 0.9949, 0.2025]], "relaxed_in": "r²SCAN+rVV10", "starting_structure": "a measured one from the Crystallography Open Database"}, "ground_state": {"method": "r²SCAN+rVV10", "program": "dft", "energy_above_hull_meV_per_atom": 241, "magnetic_order": "none"}, "notes_on_the_results": {"notes": ["By Löwdin's projections, Br1's p orbital along the axis of Vzz holds 1.12 electrons, and the two across it 1.92 each on average; Br2's p orbital along the axis of Vzz holds 1.52 electrons, and the two across it 1.95 each on average; Br3's p orbital along the axis of Vzz holds 1.11 electrons, and the two across it 1.92 each on average. These counts move charge from anions to cations, so they compare only between sites with like neighbours, and to about 0.03 electron. In our tests such counts followed large changes of a gradient, but not always those of about 10%.", "At C1, C2, C3, C4, C5, C6, C7, C8, H1, H2, H3, H4, S1, S2, S3, S4, S5, S6 and I, a coarser mesh of k-points may change the gradient by up to a quarter, or by 0.04 × 10²¹ V/m² where it is small.", "Where the asymmetry is near 1, Vzz's sign and axis say little.", "The remaining notes are on the crystal's structure and ground state.", "The ground state's Fermi level lies about 0.2 eV below a gap of about 1.0 eV, with 1 hole between them for every 43 atoms."]}, "run_times": {"this_property": ["r²SCAN+rVV10 single point with electric field gradients, 2 runs (43 atoms): 27 s (84 k-points) and 1.7 min (160 k-points) on 16 vCPUs.", "r²SCAN+rVV10 single point (43 atoms, 140 k-points): 1.9 min on 16 vCPUs (Intel Xeon).", "Together these used 66 vCPU-minutes."]}}